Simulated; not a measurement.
{"formula": "Y2Cu3Sn6", "space_group": "I4mm", "property": "Bader charges", "method": {"name": "r²SCAN, with Bader's analysis of the density", "program": "our DFT code", "known_error": "In our tests on over 100 crystals, our DFT code's and VASP's mean charges of an element differed by 0.01 e in the median, and by about 0.3 e at most, in perchlorates, where our DFT code's match a calculation with all the electrons."}, "notes": ["Sites are numbered by element in the order of the structure's list, and are given only where an element's atoms differ by 0.05 e or more.", "A Bader charge is not an oxidation state: in a salt it's usually smaller, and in an alloy it also counts how the atoms share the space.", "Our own script averages the atoms' charges, and gives any maximum of the density on a bond between two like atoms of a non-metal or metalloid to those atoms.", "Electrons between the atoms, as in an electride, count as an atom's unless the density has a maximum there.", "The values leave out spin–orbit coupling.", "The remaining notes are on the crystal's structure and ground state.", "r²SCAN puts grey tin, the reference for Sn, about 0.1 eV per atom too far below white tin, the metal (against the real difference in Mehl et al., arXiv:2010.07168). So a metal's formation energy can be about 0.1 eV too high for each Sn atom, as our fit to measured intermetallics also finds, with a wide scatter. That changes its energy above the hull only where elemental Sn is a competing phase."], "structure": {"cell": {"a": 4.401, "c": 25.454}, "sites": [["Y", "2a", 0, 0, 0], ["Y", "2a", 0, 0, 0.3153], ["Cu", "2a", 0, 0, 0.5535], ["Cu", "4b", 0, 0.5, 0.4037], ["Sn", "2a", 0, 0, 0.4565], ["Sn", "2a", 0, 0, 0.8461], ["Sn", "4b", 0, 0.5, 0.1071], ["Sn", "4b", 0, 0.5, 0.2209]], "relaxed_in": "r²SCAN", "starting_structure": "a guess, made by putting other elements into another crystal's structure, and relaxing or resizing it with learned potentials"}, "values": {"mean_charges_e": {"Y": 1.65, "Cu": -0.47, "Sn": -0.31}, "charges_of_unlike_sites_e": {"Y1": 1.69, "Y2": 1.6, "Cu1": -0.55, "Cu2": -0.43, "Sn1": -0.53, "Sn2": -0.62, "Sn3": -0.12, "Sn4": -0.25}, "mean_basin_volumes_Å3": {"Y": 17.0, "Cu": 16.7, "Sn": 27.1}}, "ground_state": {"method": "r²SCAN", "program": "our DFT code", "energy_above_hull_meV_per_atom": 36, "magnetic_order": "none"}, "run_times": {"this_property": ["Our DFT code, r²SCAN single point with Bader charges (11 atoms, 400 k-points): 53 s on 4 vCPUs (AMD EPYC)."]}}